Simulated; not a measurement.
{"formula": "Mg2Pd3Si2", "space_group": "R3m", "property": "orbital make-up of the electronic states", "method": {"name": "r²SCAN, with Löwdin's projections of the states", "program": "our DFT code", "known_error": "In our tests on 61 crystals, our DFT code and VASP agreed within 0.05 eV on a centre and 1 point on a share nine times in ten, but another choice of orbitals often changes a share by 10 to 60% of itself, and typically moves a centre by 0.1 eV, or by 0.3 for an early metal's d and 0.7 for a metal's p."}, "notes": ["Our DFT code projects the states on free atoms' orbitals, made orthogonal by Löwdin's method, and our own script averages over energy, so counts and shares are approximate.", "A shell's centre is the mean energy of the middle 80% of its filled states, over all its element's atoms, and its marks are the means around their 10% and 90% points. Its count includes its share of the bonds, so a formally empty shell has one too.", "Energies are from the Fermi level, and states are counted down to −12 eV, or −17 for Si 3p. A shell may have gaps between its marks, so its centre is a mean and needn't be a level. Weight in a distant band can pull a mark far out, and the centre too.", "Densities of states are of both spins, and are converged to about 5%, except beside narrow peaks and in dips. Those at the Fermi level are averaged over about 0.1 eV, so beside a steep edge they take in its tail.", "The rest of the states lies in shells that aren't named, such as most elements' outer s, or in no orbital, as between the atoms. Most metals' empty p shells aren't projected on, so their neighbours' counts and shares take in part of that weight."], "values": {"filled_shells": {"Pd 4d": {"electrons_per_atom": 9.4, "centre_eV": -4.06, "lower_mark_eV": -5.7, "upper_mark_eV": -2.4}, "Si 3p": {"electrons_per_atom": 3.3, "centre_eV": -3.69, "lower_mark_eV": -6.3, "upper_mark_eV": -0.7}}, "states_at_the_fermi_level_per_eV_per_atom": 0.4, "mean_states_per_eV_per_atom_in_ranges_from_the_fermi_level": {"−1.5 to 0 eV": 0.31, "−0.3 to 0 eV": 0.36, "0 to 0.3 eV": 0.41, "0 to 1.5 eV": 0.32}, "shares_at_the_fermi_level_percent": {"Si 3p": 46, "Pd 4d": 32, "the rest": 23}, "states_at_the_fermi_level_per_eV_per_atom_of_its_element": {"Pd 4d": 0.29, "Si 3p": 0.63}}, "structure": {"cell": {"a": 4.291, "c": 20.586}, "sites": [["Mg", "3a", 0, 0, 0], ["Mg", "3a", 0, 0, 0.4802], ["Pd", "3a", 0, 0, 0.123], ["Pd", "3a", 0, 0, 0.6149], ["Pd", "3a", 0, 0, 0.8697], ["Si", "3a", 0, 0, 0.2449], ["Si", "3a", 0, 0, 0.7413]], "relaxed_in": "r²SCAN", "starting_structure": "a calculated one from the Open Quantum Materials Database"}, "ground_state": {"method": "r²SCAN", "program": "our DFT code", "energy_above_hull_meV_per_atom": 77, "magnetic_order": "none"}, "notes_on_the_results": {"notes": ["Within 1.5 eV of the Fermi level the density of states, per eV and atom and averaged over about 0.1 eV, is highest (0.52) at the lower end of that range. Within 1.5 eV of the Fermi level it is lowest (0.17) at the upper end of that range."]}, "run_times": {"this_property": ["Our DFT code, r²SCAN single point with density of states (7 atoms, 10×10×10 k-mesh, 18×18×18 k-mesh for the density of states): 20 s on 16 vCPUs (AMD EPYC)."]}}